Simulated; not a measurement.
{"material": "monolayer PtSe₂ on NiSi₂(110)", "family": "contacts to monolayer semiconductors", "design": {"channel": "PtSe2", "contact": "NiSi2", "face": "(110)"}, "system": "monolayer PtSe₂ on NiSi₂(110)", "channel": "PtSe₂", "contact": "NiSi₂", "contact_structure": "fluorite", "contact_face": "(110)", "method": "One unstrained sheet on a slab of the contact, relaxed in r²SCAN+rVV10 by our DFT code, with 0.1 eV of Gaussian smearing, from a structure that the learned potential PET-MAD had chosen and relaxed. The free sheet's HSE06 band edges, with spin–orbit shifts from r²SCAN in VASP, are placed by the electrostatic potential at the sheet's innermost atoms. The values are the cells' weighted mean.", "check_against_measurements": {"summary": "Against published spectra of 18 monolayers on clean conductors (such as those of Bruix et al.), hole barriers were 0.20 eV off (root mean square, and 0.64 at worst), and the change from one channel to another 0.13 eV off, while three monolayer transistors' electron barriers (Xing et al. and Liu et al.) were 0.16 to 0.63 eV under the calculated ones. The change from one contact to another is much less sure: in those spectra it was 0.23 eV off, no better than predicting no change (0.20), and in devices, mostly of thicker flakes that were calculated as one sheet, it was 0.34 eV off against 0.42, a gain that rests on one laboratory's series, with only 5 of 14 large calculated changes measured at half their size or more. One more measured contact gave no result, as its relaxation didn't settle. A later comparison, with one spectrum each of MoSSe, WSSe, PtTe₂, phosphorene, arsenene and PbI₂ (such as that of Sakano et al.), was worse: their hole barriers were 0.38 eV off (0.73 for phosphorene), and a change of channel 0.41 eV, against 0.73 for predicting none. Beyond those, only the dichalcogenides of Mo and W, PtSe₂, InSe and GaSe were compared. The other properties, the metallic compounds and most of the other contacts weren't.", "properties": {"electron barrier": {"bar": "missed, with an error of 0.23 eV in a change of contact in spectra, against 0.20 for predicting no change, though it met the bar in devices and, over all the spectra, for a change of channel", "least_change_taken_as_resolved": "0.45 eV"}, "hole barrier": {"bar": "missed, with an error of 0.23 eV in a change of contact in spectra, against 0.20 for predicting no change, though it met the bar in devices and, over all the spectra, for a change of channel", "least_change_taken_as_resolved": "0.45 eV"}}, "failed": {"a barrier's change between two contacts, against spectra": "an error in a change of 0.23 eV, against a bar of 0.40 and 0.20 for predicting no change, though it beat that against devices"}}, "limits": "This is an ideal, clean and static contact to an undoped sheet, unlike a metal that is evaporated straight onto one. The free sheet's edges are moved rigidly, which leaves out the contact's screening of the gap and the mixing of their states. Barriers read from transistors can be far lower. Only pure Fe, Co and Ni have spin, and no charge density wave is looked for, though a contact's free top layer can relax into one. The sheet can shift one thin slab's work function by up to about 0.3 eV.", "definitions": "The electron barrier is the sheet's conduction edge less the Fermi level, and the hole barrier the Fermi level less its valence edge. The spacing is between the two facing planes of atoms. The work of separation parts the two without letting either relax.", "free_sheet": {"structure": "1T", "lattice_A": [3.684, 3.684], "ionisation_energy_eV": 5.874, "electron_affinity_eV": 4.133}, "values": {"electron_barrier_eV": 0.792, "hole_barrier_eV": 0.949, "work_function_of_slab_underside_eV": 4.796, "vacuum_level_change_on_adding_sheet_eV": 0.09, "rigid_work_of_separation_J_per_m2": 0.507, "spacing_between_outer_planes_A": 2.867}, "cells": [{"contact_thickness": "5 planes", "contact_strains": [-0.0107, -0.0307], "area_A2": 117.56, "weight": 0.5, "values": {"electron_barrier_eV": 0.848, "hole_barrier_eV": 0.893, "work_function_of_slab_underside_eV": 4.913, "vacuum_level_change_on_adding_sheet_eV": 0.034, "rigid_work_of_separation_J_per_m2": 0.476, "spacing_between_outer_planes_A": 2.927}, "largest_force_eV_per_A": 0.008, "structure_from_learned_potential": {"cell_A": [[0.0, 6.382, 0.0], [-18.422, 0.0, 0.0], [0.0, 0.0, 27.657]], "symbols": ["Pt", "Se", "Se", "Pt", "Se", "Se", "Pt", "Se", "Se", "Pt", "Se", "Se", "Pt", "Se", "Se", "Pt", "Se", "Se", "Pt", "Se", "Se", "Pt", "Se", "Se", "Pt", "Se", "Se", "Pt", "Se", "Se", "Si", "Si", "Si", "Si", "Si", "Si", "Si", "Si", "Si", "Si", "Si", "Si", "Ni", "Ni", "Ni", "Ni", "Ni", "Ni", "Si", "Si", "Si", "Si", "Si", "Si", "Si", "Si", "Si", "Si", "Si", "Si", "Ni", "Ni", "Ni", "Ni", "Ni", "Ni", "Si", "Si", "Si", "Si", "Si", "Si", "Si", "Si", "Si", "Si", "Si", "Si", "Ni", "Ni", "Ni", "Ni", "Ni", "Ni", "Si", "Si", "Si", "Si", "Si", "Si", "Si", "Si", "Si", "Si", "Si", "Si", "Ni", "Ni", "Ni", "Ni", "Ni", "Ni", "Si", "Si", "Si", "Si", "Si", "Si", "Si", "Si", "Si", "Si", "Si", "Si", "Ni", "Ni", "Ni", "Ni", "Ni", "Ni"], "positions_A": [[-28.036, 3.812, 19.232], [-28.126, 5.941, 20.568], [-26.164, 4.873, 17.993], [-29.876, 7.006, 19.087], [-29.982, 9.14, 20.416], [-27.95, 8.079, 17.904], [-24.361, 3.793, 19.32], [-24.328, 5.932, 20.646], [-22.62, 4.845, 17.886], [-26.201, 6.996, 19.322], [-26.233, 9.129, 20.657], [-24.396, 8.066, 17.989], [-20.682, 3.78, 19.054], [-20.563, 5.921, 20.375], [-18.957, 4.824, 17.558], [-22.522, 6.974, 19.212], [-22.435, 9.106, 20.55], [-20.799, 8.036, 17.724], [-16.994, 3.767, 18.705], [-16.924, 5.893, 20.029], [-15.052, 4.77, 17.37], [-18.848, 6.964, 18.846], [-18.726, 9.089, 20.18], [-17.094, 8.038, 17.354], [-13.28, 3.789, 18.892], [-13.428, 5.935, 20.202], [-11.344, 4.892, 17.755], [-15.117, 6.969, 18.665], [-15.188, 9.05, 20.052], [-13.148, 8.057, 17.569], [-3.029, 4.186, 14.825], [0.015, -0.095, 14.8], [-6.091, 2.045, 14.883], [-12.234, 4.163, 14.822], [-9.166, -0.072, 14.81], [-15.276, 2.048, 14.791], [-4.648, 6.462, 14.815], [-1.59, 2.223, 14.852], [-7.719, 4.345, 14.882], [-13.836, 0.099, 14.8], [-10.787, 2.205, 14.837], [-16.96, 4.338, 14.78], [-2.306, 6.385, 14.731], [-17.638, 2.106, 14.841], [-5.374, 4.25, 14.749], [-11.515, 6.377, 14.736], [-8.44, 2.137, 14.755], [-14.607, 4.275, 14.845], [-3.07, 1.064, 12.901], [-18.422, 3.191, 12.901], [-6.141, 5.318, 12.901], [-12.282, 1.064, 12.901], [-9.211, 3.191, 12.901], [-15.352, 5.318, 12.901], [-4.606, 3.191, 12.901], [-1.535, 5.318, 12.901], [-7.676, 1.064, 12.901], [-13.817, 3.191, 12.901], [-10.746, 5.318, 12.901], [-16.887, 1.064, 12.901], [-2.303, 3.191, 12.754], [-17.655, 5.318, 12.754], [-5.373, 1.064, 12.754], [-11.514, 3.191, 12.754], [-8.444, 5.318, 12.754], [-14.584, 1.064, 12.754], [-3.07, 4.254, 10.905], [-18.422, 6.382, 10.905], [-6.141, 2.127, 10.905], [-12.282, 4.254, 10.905], [-9.211, 6.382, 10.905], [-15.352, 2.127, 10.905], [-4.606, 6.382, 10.905], [-1.535, 2.127, 10.905], [-7.676, 4.254, 10.905], [-13.817, 0.0, 10.905], [-10.746, 2.127, 10.905], [-16.887, 4.254, 10.905], [-2.303, 6.382, 10.926], [-17.655, 2.127, 10.926], [-5.373, 4.254, 10.926], [-11.514, 6.382, 10.926], [-8.444, 2.127, 10.926], [-14.584, 4.254, 10.926], [-3.07, 1.064, 8.956], [-18.422, 3.191, 8.956], [-6.141, 5.318, 8.956], [-12.282, 1.064, 8.956], [-9.211, 3.191, 8.956], [-15.352, 5.318, 8.956], [-4.606, 3.191, 8.956], [-1.535, 5.318, 8.956], [-7.676, 1.064, 8.956], [-13.817, 3.191, 8.956], [-10.746, 5.318, 8.956], [-16.887, 1.064, 8.956], [-2.303, 3.191, 9.046], [-17.655, 5.318, 9.046], [-5.373, 1.064, 9.046], [-11.514, 3.191, 9.046], [-8.444, 5.318, 9.046], [-14.584, 1.064, 9.046], [-3.07, 4.254, 7.0], [-18.422, 6.382, 7.0], [-6.141, 2.127, 7.0], [-12.282, 4.254, 7.0], [-9.211, 0.0, 7.0], [-15.352, 2.127, 7.0], [-4.606, 0.0, 7.0], [-1.535, 2.127, 7.0], [-7.676, 4.254, 7.0], [-13.817, 0.0, 7.0], [-10.746, 2.127, 7.0], [-16.887, 4.254, 7.0], [-2.303, 6.382, 7.131], [-17.655, 2.127, 7.131], [-5.373, 4.254, 7.131], [-11.514, 6.382, 7.131], [-8.444, 2.127, 7.131], [-14.584, 4.254, 7.131]]}, "structure_after_dft": {"cell_A": [[0.0, 6.382, 0.0], [-18.422, 0.0, 0.0], [0.0, 0.0, 27.657]], "symbols": ["Pt", "Se", "Se", "Pt", "Se", "Se", "Pt", "Se", "Se", "Pt", "Se", "Se", "Pt", "Se", "Se", "Pt", "Se", "Se", "Pt", "Se", "Se", "Pt", "Se", "Se", "Pt", "Se", "Se", "Pt", "Se", "Se", "Si", "Si", "Si", "Si", "Si", "Si", "Si", "Si", "Si", "Si", "Si", "Si", "Ni", "Ni", "Ni", "Ni", "Ni", "Ni", "Si", "Si", "Si", "Si", "Si", "Si", "Si", "Si", "Si", "Si", "Si", "Si", "Ni", "Ni", "Ni", "Ni", "Ni", "Ni", "Si", "Si", "Si", "Si", "Si", "Si", "Si", "Si", "Si", "Si", "Si", "Si", "Ni", "Ni", "Ni", "Ni", "Ni", "Ni", "Si", "Si", "Si", "Si", "Si", "Si", "Si", "Si", "Si", "Si", "Si", "Si", "Ni", "Ni", "Ni", "Ni", "Ni", "Ni", "Si", "Si", "Si", "Si", "Si", "Si", "Si", "Si", "Si", "Si", "Si", "Si", "Ni", "Ni", "Ni", "Ni", "Ni", "Ni"], "positions_A": [[-28.039, 3.808, 19.219], [-28.131, 5.934, 20.552], [-26.155, 4.873, 17.998], [-29.88, 7.004, 19.075], [-29.982, 9.132, 20.402], [-27.944, 8.074, 17.897], [-24.362, 3.793, 19.334], [-24.337, 5.933, 20.651], [-22.618, 4.841, 17.9], [-26.207, 6.995, 19.326], [-26.244, 9.131, 20.649], [-24.4, 8.066, 18.003], [-20.69, 3.774, 19.076], [-20.572, 5.91, 20.386], [-18.976, 4.815, 17.565], [-22.529, 6.968, 19.226], [-22.442, 9.094, 20.564], [-20.811, 8.029, 17.74], [-17.004, 3.764, 18.725], [-16.94, 5.892, 20.04], [-15.058, 4.766, 17.388], [-18.861, 6.96, 18.863], [-18.731, 9.088, 20.192], [-17.102, 8.036, 17.374], [-13.288, 3.79, 18.901], [-13.428, 5.945, 20.19], [-11.346, 4.887, 17.748], [-15.131, 6.968, 18.677], [-15.189, 9.047, 20.056], [-13.161, 8.061, 17.565], [-3.03, 4.182, 14.8], [0.027, -0.092, 14.783], [-6.091, 2.045, 14.84], [-12.238, 4.155, 14.802], [-9.166, -0.088, 14.791], [-15.273, 2.047, 14.768], [-4.649, 6.464, 14.794], [-1.581, 2.227, 14.817], [-7.72, 4.334, 14.837], [-13.848, 0.095, 14.777], [-10.795, 2.201, 14.801], [-16.962, 4.339, 14.77], [-2.3, 6.392, 14.738], [-17.63, 2.112, 14.838], [-5.376, 4.252, 14.741], [-11.518, 6.371, 14.737], [-8.446, 2.126, 14.756], [-14.604, 4.273, 14.84], [-3.07, 1.064, 12.892], [-18.422, 3.191, 12.892], [-6.141, 5.318, 12.892], [-12.282, 1.064, 12.892], [-9.211, 3.191, 12.892], [-15.352, 5.318, 12.892], [-4.606, 3.191, 12.892], [-1.535, 5.318, 12.892], [-7.676, 1.064, 12.892], [-13.817, 3.191, 12.892], [-10.746, 5.318, 12.892], [-16.887, 1.064, 12.892], [-2.303, 3.191, 12.761], [-17.655, 5.318, 12.761], [-5.373, 1.064, 12.761], [-11.514, 3.191, 12.761], [-8.444, 5.318, 12.761], [-14.584, 1.064, 12.761], [-3.07, 4.254, 10.901], [-18.422, 6.382, 10.901], [-6.141, 2.127, 10.901], [-12.282, 4.254, 10.901], [-9.211, 6.382, 10.901], [-15.352, 2.127, 10.901], [-4.606, 6.382, 10.901], [-1.535, 2.127, 10.901], [-7.676, 4.254, 10.901], [-13.817, 0.0, 10.901], [-10.746, 2.127, 10.901], [-16.887, 4.254, 10.901], [-2.303, 6.382, 10.921], [-17.655, 2.127, 10.921], [-5.373, 4.254, 10.921], [-11.514, 6.382, 10.921], [-8.444, 2.127, 10.921], [-14.584, 4.254, 10.921], [-3.07, 1.064, 8.955], [-18.422, 3.191, 8.955], [-6.141, 5.318, 8.955], [-12.282, 1.064, 8.955], [-9.211, 3.191, 8.955], [-15.352, 5.318, 8.955], [-4.606, 3.191, 8.955], [-1.535, 5.318, 8.955], [-7.676, 1.064, 8.955], [-13.817, 3.191, 8.955], [-10.746, 5.318, 8.955], [-16.887, 1.064, 8.955], [-2.303, 3.191, 9.028], [-17.655, 5.318, 9.028], [-5.373, 1.064, 9.028], [-11.514, 3.191, 9.028], [-8.444, 5.318, 9.028], [-14.584, 1.064, 9.028], [-3.07, 4.254, 7.024], [-18.422, 6.382, 7.024], [-6.141, 2.127, 7.024], [-12.282, 4.254, 7.024], [-9.211, 0.0, 7.024], [-15.352, 2.127, 7.024], [-4.606, 0.0, 7.024], [-1.535, 2.127, 7.024], [-7.676, 4.254, 7.024], [-13.817, 0.0, 7.024], [-10.746, 2.127, 7.024], [-16.887, 4.254, 7.024], [-2.303, 6.382, 7.122], [-17.655, 2.127, 7.122], [-5.373, 4.254, 7.122], [-11.514, 6.382, 7.122], [-8.444, 2.127, 7.122], [-14.584, 4.254, 7.122]]}}, {"contact_thickness": "6 planes", "contact_strains": [-0.0107, -0.0307], "area_A2": 117.56, "weight": 0.5, "values": {"electron_barrier_eV": 0.736, "hole_barrier_eV": 1.005, "work_function_of_slab_underside_eV": 4.68, "vacuum_level_change_on_adding_sheet_eV": 0.146, "rigid_work_of_separation_J_per_m2": 0.539, "spacing_between_outer_planes_A": 2.807}, "largest_force_eV_per_A": 0.019, "structure_from_learned_potential": {"cell_A": [[0.0, 6.382, 0.0], [-18.422, 0.0, 0.0], [0.0, 0.0, 29.551]], "symbols": ["Pt", "Se", "Se", "Pt", "Se", "Se", "Pt", "Se", "Se", "Pt", "Se", "Se", "Pt", "Se", "Se", "Pt", "Se", "Se", "Pt", "Se", "Se", "Pt", "Se", "Se", "Pt", "Se", "Se", "Pt", "Se", "Se", "Si", "Si", "Si", "Si", "Si", "Si", "Si", "Si", "Si", "Si", "Si", "Si", "Ni", "Ni", "Ni", "Ni", "Ni", "Ni", "Si", "Si", "Si", "Si", "Si", "Si", "Si", "Si", "Si", "Si", "Si", "Si", "Ni", "Ni", "Ni", "Ni", "Ni", "Ni", "Si", "Si", "Si", "Si", "Si", "Si", "Si", "Si", "Si", "Si", "Si", "Si", "Ni", "Ni", "Ni", "Ni", "Ni", "Ni", "Si", "Si", "Si", "Si", "Si", "Si", "Si", "Si", "Si", "Si", "Si", "Si", "Ni", "Ni", "Ni", "Ni", "Ni", "Ni", "Si", "Si", "Si", "Si", "Si", "Si", "Si", "Si", "Si", "Si", "Si", "Si", "Ni", "Ni", "Ni", "Ni", "Ni", "Ni", "Si", "Si", "Si", "Si", "Si", "Si", "Si", "Si", "Si", "Si", "Si", "Si", "Ni", "Ni", "Ni", "Ni", "Ni", "Ni"], "positions_A": [[-22.209, 4.287, 20.611], [-22.212, 6.43, 21.927], [-20.342, 5.412, 19.3], [-24.058, 7.441, 20.593], [-24.009, 9.549, 21.958], [-22.202, 8.54, 19.311], [-18.491, 4.327, 20.739], [-18.622, 6.419, 22.11], [-16.522, 5.388, 19.664], [-20.353, 7.512, 20.65], [-20.384, 9.642, 21.978], [-18.357, 8.562, 19.42], [-14.846, 4.311, 21.167], [-14.924, 6.453, 22.486], [-13.006, 5.369, 19.883], [-16.668, 7.507, 20.981], [-16.824, 9.64, 22.307], [-14.762, 8.59, 19.83], [-11.167, 4.276, 21.155], [-11.093, 6.419, 22.479], [-9.459, 5.318, 19.665], [-13.005, 7.482, 21.214], [-13.012, 9.621, 22.551], [-11.235, 8.542, 19.824], [-7.5, 4.228, 20.746], [-7.36, 6.348, 22.08], [-5.691, 5.235, 19.278], [-9.333, 7.438, 20.973], [-9.203, 9.571, 22.299], [-7.659, 8.472, 19.408], [-3.047, 4.146, 16.679], [0.064, -0.094, 16.685], [-6.068, 2.055, 16.696], [-12.24, 4.185, 16.731], [-9.178, -0.084, 16.73], [-15.295, 2.035, 16.772], [-4.634, 6.494, 16.698], [-1.609, 2.201, 16.701], [-7.741, 4.349, 16.674], [-13.853, 0.076, 16.738], [-10.804, 2.223, 16.781], [-16.92, 4.339, 16.723], [-2.297, 6.349, 16.711], [-17.679, 2.128, 16.756], [-5.39, 4.28, 16.717], [-11.508, 6.394, 16.646], [-8.423, 2.128, 16.748], [-14.587, 4.246, 16.644], [-3.07, 1.064, 14.827], [-18.422, 3.191, 14.827], [-6.141, 5.318, 14.827], [-12.282, 1.064, 14.827], [-9.211, 3.191, 14.827], [-15.352, 5.318, 14.827], [-4.606, 3.191, 14.827], [-1.535, 5.318, 14.827], [-7.676, 1.064, 14.827], [-13.817, 3.191, 14.827], [-10.746, 5.318, 14.827], [-16.887, 1.064, 14.827], [-2.303, 3.191, 14.634], [-17.655, 5.318, 14.634], [-5.373, 1.064, 14.634], [-11.514, 3.191, 14.634], [-8.444, 5.318, 14.634], [-14.584, 1.064, 14.634], [-3.07, 4.254, 12.795], [-18.422, 6.382, 12.795], [-6.141, 2.127, 12.795], [-12.282, 4.254, 12.795], [-9.211, 6.382, 12.795], [-15.352, 2.127, 12.795], [-4.606, 6.382, 12.795], [-1.535, 2.127, 12.795], [-7.676, 4.254, 12.795], [-13.817, 0.0, 12.795], [-10.746, 2.127, 12.795], [-16.887, 4.254, 12.795], [-2.303, 6.382, 12.861], [-17.655, 2.127, 12.861], [-5.373, 4.254, 12.861], [-11.514, 6.382, 12.861], [-8.444, 2.127, 12.861], [-14.584, 4.254, 12.861], [-3.07, 1.064, 10.922], [-18.422, 3.191, 10.922], [-6.141, 5.318, 10.922], [-12.282, 1.064, 10.922], [-9.211, 3.191, 10.922], [-15.352, 5.318, 10.922], [-4.606, 3.191, 10.922], [-1.535, 5.318, 10.922], [-7.676, 1.064, 10.922], [-13.817, 3.191, 10.922], [-10.746, 5.318, 10.922], [-16.887, 1.064, 10.922], [-2.303, 3.191, 10.87], [-17.655, 5.318, 10.87], [-5.373, 1.064, 10.87], [-11.514, 3.191, 10.87], [-8.444, 5.318, 10.87], [-14.584, 1.064, 10.87], [-3.07, 4.254, 8.92], [-18.422, 6.382, 8.92], [-6.141, 2.127, 8.92], [-12.282, 4.254, 8.92], [-9.211, 0.0, 8.92], [-15.352, 2.127, 8.92], [-4.606, 0.0, 8.92], [-1.535, 2.127, 8.92], [-7.676, 4.254, 8.92], [-13.817, 0.0, 8.92], [-10.746, 2.127, 8.92], [-16.887, 4.254, 8.92], [-2.303, 6.382, 9.073], [-17.655, 2.127, 9.073], [-5.373, 4.254, 9.073], [-11.514, 6.382, 9.073], [-8.444, 2.127, 9.073], [-14.584, 4.254, 9.073], [-3.07, 1.064, 7.0], [-18.422, 3.191, 7.0], [-6.141, 5.318, 7.0], [-12.282, 1.064, 7.0], [-9.211, 3.191, 7.0], [-15.352, 5.318, 7.0], [-4.606, 3.191, 7.0], [-1.535, 5.318, 7.0], [-7.676, 1.064, 7.0], [-13.817, 3.191, 7.0], [-10.746, 5.318, 7.0], [-16.887, 1.064, 7.0], [-2.303, 3.191, 7.1], [-17.655, 5.318, 7.1], [-5.373, 1.064, 7.1], [-11.514, 3.191, 7.1], [-8.444, 5.318, 7.1], [-14.584, 1.064, 7.1]]}, "structure_after_dft": {"cell_A": [[0.0, 6.382, 0.0], [-18.422, 0.0, 0.0], [0.0, 0.0, 29.551]], "symbols": ["Pt", "Se", "Se", "Pt", "Se", "Se", "Pt", "Se", "Se", "Pt", "Se", "Se", "Pt", "Se", "Se", "Pt", "Se", "Se", "Pt", "Se", "Se", "Pt", "Se", "Se", "Pt", "Se", "Se", "Pt", "Se", "Se", "Si", "Si", "Si", "Si", "Si", "Si", "Si", "Si", "Si", "Si", "Si", "Si", "Ni", "Ni", "Ni", "Ni", "Ni", "Ni", "Si", "Si", "Si", "Si", "Si", "Si", "Si", "Si", "Si", "Si", "Si", "Si", "Ni", "Ni", "Ni", "Ni", "Ni", "Ni", "Si", "Si", "Si", "Si", "Si", "Si", "Si", "Si", "Si", "Si", "Si", "Si", "Ni", "Ni", "Ni", "Ni", "Ni", "Ni", "Si", "Si", "Si", "Si", "Si", "Si", "Si", "Si", "Si", "Si", "Si", "Si", "Ni", "Ni", "Ni", "Ni", "Ni", "Ni", "Si", "Si", "Si", "Si", "Si", "Si", "Si", "Si", "Si", "Si", "Si", "Si", "Ni", "Ni", "Ni", "Ni", "Ni", "Ni", "Si", "Si", "Si", "Si", "Si", "Si", "Si", "Si", "Si", "Si", "Si", "Si", "Ni", "Ni", "Ni", "Ni", "Ni", "Ni"], "positions_A": [[-22.216, 4.286, 20.553], [-22.216, 6.443, 21.851], [-20.337, 5.413, 19.238], [-24.068, 7.436, 20.532], [-24.015, 9.536, 21.889], [-22.212, 8.539, 19.24], [-18.488, 4.33, 20.686], [-18.625, 6.418, 22.053], [-16.503, 5.403, 19.626], [-20.352, 7.51, 20.586], [-20.392, 9.643, 21.907], [-18.329, 8.564, 19.379], [-14.845, 4.318, 21.144], [-14.932, 6.457, 22.464], [-13.004, 5.369, 19.864], [-16.666, 7.514, 20.958], [-16.834, 9.659, 22.261], [-14.756, 8.595, 19.811], [-11.174, 4.267, 21.128], [-11.094, 6.403, 22.448], [-9.49, 5.302, 19.612], [-13.008, 7.478, 21.196], [-13.011, 9.612, 22.527], [-11.251, 8.531, 19.794], [-7.508, 4.222, 20.692], [-7.368, 6.337, 22.019], [-5.698, 5.218, 19.221], [-9.345, 7.428, 20.929], [-9.209, 9.562, 22.25], [-7.685, 8.465, 19.357], [-3.052, 4.145, 16.669], [0.058, -0.102, 16.671], [-6.07, 2.063, 16.671], [-12.245, 4.181, 16.696], [-9.169, -0.068, 16.715], [-15.311, 2.033, 16.74], [-4.632, 6.495, 16.68], [-1.605, 2.193, 16.68], [-7.736, 4.354, 16.658], [-13.854, 0.073, 16.697], [-10.782, 2.225, 16.752], [-16.925, 4.323, 16.708], [-2.294, 6.346, 16.739], [-17.682, 2.117, 16.79], [-5.388, 4.287, 16.744], [-11.506, 6.396, 16.68], [-8.414, 2.139, 16.778], [-14.589, 4.244, 16.668], [-3.07, 1.064, 14.839], [-18.422, 3.191, 14.839], [-6.141, 5.318, 14.839], [-12.282, 1.064, 14.839], [-9.211, 3.191, 14.839], [-15.352, 5.318, 14.839], [-4.606, 3.191, 14.839], [-1.535, 5.318, 14.839], [-7.676, 1.064, 14.839], [-13.817, 3.191, 14.839], [-10.746, 5.318, 14.839], [-16.887, 1.064, 14.839], [-2.303, 3.191, 14.637], [-17.655, 5.318, 14.637], [-5.373, 1.064, 14.637], [-11.514, 3.191, 14.637], [-8.444, 5.318, 14.637], [-14.584, 1.064, 14.637], [-3.07, 4.254, 12.796], [-18.422, 6.382, 12.796], [-6.141, 2.127, 12.796], [-12.282, 4.254, 12.796], [-9.211, 6.382, 12.796], [-15.352, 2.127, 12.796], [-4.606, 6.382, 12.796], [-1.535, 2.127, 12.796], [-7.676, 4.254, 12.796], [-13.817, 0.0, 12.796], [-10.746, 2.127, 12.796], [-16.887, 4.254, 12.796], [-2.303, 6.382, 12.888], [-17.655, 2.127, 12.888], [-5.373, 4.254, 12.888], [-11.514, 6.382, 12.888], [-8.444, 2.127, 12.888], [-14.584, 4.254, 12.888], [-3.07, 1.064, 10.944], [-18.422, 3.191, 10.944], [-6.141, 5.318, 10.944], [-12.282, 1.064, 10.944], [-9.211, 3.191, 10.944], [-15.352, 5.318, 10.944], [-4.606, 3.191, 10.944], [-1.535, 5.318, 10.944], [-7.676, 1.064, 10.944], [-13.817, 3.191, 10.944], [-10.746, 5.318, 10.944], [-16.887, 1.064, 10.944], [-2.303, 3.191, 10.857], [-17.655, 5.318, 10.857], [-5.373, 1.064, 10.857], [-11.514, 3.191, 10.857], [-8.444, 5.318, 10.857], [-14.584, 1.064, 10.857], [-3.07, 4.254, 8.931], [-18.422, 6.382, 8.931], [-6.141, 2.127, 8.931], [-12.282, 4.254, 8.931], [-9.211, 0.0, 8.931], [-15.352, 2.127, 8.931], [-4.606, 0.0, 8.931], [-1.535, 2.127, 8.931], [-7.676, 4.254, 8.931], [-13.817, 0.0, 8.931], [-10.746, 2.127, 8.931], [-16.887, 4.254, 8.931], [-2.303, 6.382, 9.087], [-17.655, 2.127, 9.087], [-5.373, 4.254, 9.087], [-11.514, 6.382, 9.087], [-8.444, 2.127, 9.087], [-14.584, 4.254, 9.087], [-3.07, 1.064, 7.058], [-18.422, 3.191, 7.058], [-6.141, 5.318, 7.058], [-12.282, 1.064, 7.058], [-9.211, 3.191, 7.058], [-15.352, 5.318, 7.058], [-4.606, 3.191, 7.058], [-1.535, 5.318, 7.058], [-7.676, 1.064, 7.058], [-13.817, 3.191, 7.058], [-10.746, 5.318, 7.058], [-16.887, 1.064, 7.058], [-2.303, 3.191, 7.098], [-17.655, 5.318, 7.098], [-5.373, 1.064, 7.098], [-11.514, 3.191, 7.098], [-8.444, 5.318, 7.098], [-14.584, 1.064, 7.098]]}}], "notes_on_the_results": {"notes": ["in the first cell, the atoms of the sheet's lowest plane lie from 2.58 to 3.21 Å over the contact's top plane, and the barriers are means over places that differ by up to 0.12 eV", "in the second cell, the atoms of the sheet's lowest plane lie from 2.51 to 3.16 Å over the contact's top plane, and the barriers are means over places that differ by up to 0.08 eV"]}, "run_times": ["starting structure from the learned potential PET-MAD, 2 runs (120 to 138 atoms): 114 to 128 s each on 16 vCPUs (AMD EPYC).", "r²SCAN+rVV10 relaxation in our DFT code, 2 runs (120 to 138 atoms): 774 to 931 s each on 60 vCPUs (AMD EPYC).", "r²SCAN+rVV10 single point in our DFT code, 2 runs (120 to 138 atoms): 149 to 219 s each on 60 vCPUs (AMD EPYC).", "r²SCAN+rVV10 single points on the whole and its two parts in our DFT code, 2 runs (120 to 138 atoms): 202 to 289 s each on 60 vCPUs (AMD EPYC)."]}